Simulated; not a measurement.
{"formula": "Bi6Ti3TeO18", "space_group": "P1", "property": "point defect", "of": {"defect": "Al on Ti's site", "site": ["Ti", "1a", 0.1909, 0.0474, 0.4177]}, "method": {"name": "r²SCAN supercell at one k-point, searched from several starting structures in PBEsol, relaxed in VASP, given its energies by single points in our DFT code, corrected for its size, and set against HSE06's band edges", "program": "VASP 6.6.1 for the supercells' structures, with our DFT code for their energies, our DFT code for the band edges and the permittivity, and pydefect 0.10.1 for the correction", "known_error": "Twenty-four acceptors' levels were 0.26 eV from measured ones on average, and mostly too deep; formation energies were 0.5 eV off for Schottky and Frenkel pairs, nearly all in halides, and a like calculation of neutral oxygen vacancies was 0.8 eV off. All those tests but the oxygen vacancies' had VASP's energies for the supercells, and not our DFT code's. The cells weren't relaxed again in our DFT code, which would usually change the energies only slightly."}, "notes": ["This Al has no valence electron left to give once the defect's charge is −1, so at +1 the further holes are on the host's atoms. Only the nearest neighbours are listed, so longer bonds may be left out. In such a compound of Bi and Ti, HSE06's gap may be too wide as well as too narrow, and the levels' depths err with it. The edges' error also passes into the formation energies of charged states, and of those with a shallow or localised carrier."], "structure": {"cell": {"a": 5.355, "b": 5.39, "c": 13.001, "alpha": 90.06, "beta": 101.88, "gamma": 90.17}, "sites": [["Bi", "1a", 0, 0, 0], ["Bi", "1a", 0.069, 0.4882, 0.2043], ["Bi", "1a", 0.2771, 0.4822, 0.6084], ["Bi", "1a", 0.4698, 0.5054, 0.0008], ["Bi", "1a", 0.6044, -0.0001, 0.2019], ["Bi", "1a", 0.7654, 0.0079, 0.6141], ["Ti", "1a", 0.1909, 0.0474, 0.4177], ["Ti", "1a", 0.3586, 0.0377, 0.7761], ["Ti", "1a", 0.8703, 0.5439, 0.7802], ["Te", "1a", 0.6909, 0.5577, 0.4242], ["O", "1a", 0.0495, 0.0741, 0.2794], ["O", "1a", 0.0679, 0.281, 0.7287], ["O", "1a", 0.1135, 0.7778, 0.7322], ["O", "1a", 0.2752, 0.2644, 0.098], ["O", "1a", 0.287, 0.7645, 0.0971], ["O", "1a", 0.3372, 0.0809, 0.5824], ["O", "1a", 0.3895, 0.3635, 0.4119], ["O", "1a", 0.3886, 0.0427, 0.9122], ["O", "1a", 0.4837, 0.8557, 0.4077], ["O", "1a", 0.5686, 0.3401, 0.7514], ["O", "1a", 0.6441, 0.84, 0.7543], ["O", "1a", 0.6802, 0.5479, 0.2782], ["O", "1a", 0.6973, 0.5858, 0.5755], ["O", "1a", 0.7744, 0.2676, 0.0978], ["O", "1a", 0.7858, 0.7655, 0.0991], ["O", "1a", 0.9228, 0.287, 0.4628], ["O", "1a", 0.9734, 0.5407, 0.9157], ["O", "1a", 0.9861, 0.7785, 0.452]], "relaxed_in": "r²SCAN", "starting_structure": "a guess, made by putting other elements into another crystal's structure, and relaxing or resizing it with learned potentials"}, "values": {"host_band_gap_eV": 3.75, "stable_charges": [1, -1], "further_charges_may_be_stable": true, "transition_levels": [{"charges": "+1/-1", "above_valence_band_eV": 0.69, "below_conduction_band_eV": 3.05}], "formation_energy_with_fermi_level_at_valence_band_top_eV": {"+1": null, "-1": 2.5}, "formation_energy_with_fermi_level_in_mid_gap_eV": 0.63, "growth_for_these_energies": {"favours_the_defect": "most", "chemical_potentials_from_elements_at_0_K_eV": {"Al": -6.67, "Ti": -7.88}, "in_equilibrium_with": ["O₂ gas at 1000 K and 1 bar", "solid Bi₆Te₂O₁₅", "solid Bi₄Ti₃O₁₂ from the Materials Project", "solid Bi₂Al₄O₉ from the Materials Project"]}}, "ground_state": {"method": "r²SCAN", "program": "our DFT code", "energy_above_hull_meV_per_atom": 0, "magnetic_order": "none"}, "notes_on_the_results": {"notes": ["Charges from +3 to −1 were calculated, in a supercell of 112 atoms whose images lie 10.8 Å apart. There, at one mean-value k-point, away from Γ, VASP relaxed 18 defect structures with PBEsol, and then, with r²SCAN, the best at each charge that the defect held. A relaxation stops, often at its first step in the second functional, once it is predicted to gain under 4 meV more in the first or 8 meV in the second, and that gain is counted. One that runs out of steps may have up to 50 meV left. The size correction (after Kumagai and Oba) uses a static permittivity of 50 to 73 by axis. Of three sites it is on the one that is lowest at a charge of −1, by 0.07 and 0.11 eV in PBEsol. Its other charges were started only there, and on another site its levels may differ.", "Aligned by the mean electrostatic potential, HSE06's valence-band top lies 0.53 eV below r²SCAN's, and its conduction-band bottom 0.39 eV above r²SCAN's, whose gap is 2.83 eV with the supercell's settings. These values leave out spin–orbit coupling, which narrows the ground state's gap by 0.03 eV. Unless it is said below, a deep level stays put while those edges move, so its depth changes by that edge's shift.", "The formation energies and levels are from single points in our DFT code with r²SCAN, at the same k-point, on the structures that VASP relaxed: the perfect cell's and the defect's at charges of +3, +2, +1, 0 and −1, and also as the trapped hole distorts it. The elements' energies are our DFT code's too, as the chemical potentials are. The structures, the spins, the orbitals that decide which states count and the relaxation that follows a capture are VASP's. So are r²SCAN's own gap and band edges above.", "The level (+1/−1) takes more than one electron at once (negative U), and there the charge 0 lies 0.11 eV higher with its hole self-trapped (and its self-interaction taken out).", "At a charge of −1, it has 6 O at 1.85 to 2.06 Å, where Ti had 6 O at 1.81 to 2.13 Å. At a charge of +1, it has 6 O at 1.83 to 2.01 Å, where Ti had 6 O at 1.81 to 2.13 Å, and lies 0.4 Å off the site, and one O atom has moved 1.3 Å off its site, and two O have formed a bond of 1.51 Å.", "The following capture's numbers are only for information, and aren't settled, since one of its two states is never stable. At a charge of 0 the defect can capture an electron from the conduction-band bottom, which frees 3.16 eV. The atoms then move, by 4.5 amu^½ Å in mass-weighted distance, and give 0.91 eV to phonons, so the emission peaks at 2.25 eV. Of that relaxation, 0.27 eV is the correction for the cell's size, mostly for the ions' polarisation beyond it. The motion and its forces are only those within the cell. By the forces that set off that motion, the phonons' mean energy is 46 meV, and so the Huang–Rhys factor is 20. That makes the band 0.48 eV wide at half its height in the cold, and 0.57 eV at 300 K. The two states' parabolas cross 1.4 eV up, which is the classical barrier to capture without light. Any error in HSE06's gap passes into these energies. This capture is at the level (0/−1), 0.59 eV above the valence-band top and 3.16 eV below the conduction-band bottom. That isn't among the levels above, since the state at a charge of 0 misses being stable by 0.11 eV where it comes nearest. In that state the hole traps itself. 66% of its orbital is on one O, with 9% on one Bi nearby. The O's bond to Al, of 1.85 Å, lengthens by 0.02 Å, and its 2 bonds to Bi, of 2.29 to 2.32 Å, lengthen by between 0.08 and 0.29 Å.", "A state at a charge of +2 isn't counted, since this method can't put a further, loosely held hole on the same footing as the trapped first one.", "With the Fermi level at the valence-band top, the formation energy is 1.92 eV at a charge of 0. By these runs that charge is never stable.", "O₂ is taken as no richer than at 1000 K and 1 bar, and all else is at 0 K. With the Fermi level less than 1.24 eV below the conduction-band bottom its energy is below zero, so it would form until it had pushed the Fermi level back.", "With two or more holes, this defect may have a lower structure than the search found, since two O atoms can then bond, and not every pair was tried. So the values that this is likeliest to change aren't given, and the others are for the structures that were found.", "The remaining notes are on the crystal's structure and ground state.", "Without spin–orbit coupling, a wide gap in r²SCAN of an oxide of Bi is typically within about 10% of the measured edge of absorption."]}, "run_times": {"this_property": ["Our DFT code, r²SCAN single point (28 atoms, 30 k-points): 14 s on 16 vCPUs (AMD EPYC).", "Our DFT code, HSE06 single point with band energies (28 atoms, 30 k-points, bands at 5 k-points): 8.2 min on 16 vCPUs (AMD EPYC).", "Our DFT code, r²SCAN single point with band energies (28 atoms, 60 k-points, bands at 4 k-points): 24 s on 16 vCPUs (AMD EPYC).", "Our DFT code, r²SCAN DFPT Γ-point phonons, permittivity and Born charges with their ground state (28 atoms, 40 k-points, further k-points of its own for the field's response): 3.9 min on 16 vCPUs (AMD EPYC).", "Our DFT code, r²SCAN DFPT Γ-point phonons with their ground state (28 atoms, 168 k-points): 23 min on 16 vCPUs (AMD EPYC).", "pydefect, finite-size charge corrections, 29 runs: 2 to 8 s each on 4 vCPUs, summing to 91 s.", "Our DFT code, r²SCAN single point, 7 runs (112 atoms, 1 k-point): from 27 s to 4.2 min (spin-polarised, charged cell) on 4 vCPUs (Intel Xeon), summing to 15 min.", "Our DFT code, r²SCAN single point with band energies (28 atoms, 60 k-points, bands at 14 k-points): 2.7 min on 4 vCPUs (Intel Xeon).", "Its runs, timed or not, include those on the perfect crystal, and any on an element, but not those behind its hull of competing phases."]}}